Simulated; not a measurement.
{"formula": "ThMn2", "space_group": "P6_3/mmc", "property": "plasma frequency and Fermi velocity", "method": {"name": "r²SCAN", "program": "The DFT code and BoltzTraP2 26.3.1", "known_error": "In our tests on 28 metals, its plasma frequencies missed the measured ones by 13% in the median and were mostly too high, most of all in the magnets Fe and FeSn, at 1.7 and 2.6 times the measured."}, "notes": ["BoltzTraP2 interpolated the bands from 1027 irreducible k-points. The sums over the Fermi surface are at 300 K, without spin–orbit coupling. The plasma frequency is Drude's, unscreened. All electrons are taken to have one mean free path λ, which isn't calculated. Correlations that make electrons heavier are left out.", "These are the figures of the magnetic order that is given, and can change much with that order.", "The remaining notes are on the crystal's structure and ground state.", "A non-collinear magnetic order, of which none was calculated, may be lower.", "r²SCAN can give a metal moments that are too large, or that the real one lacks, and can choose the wrong order.", "r²SCAN's large moments on Mn made several metals' volumes over 5% too large in our tests."], "caution": "The crystal's structure or ground state is in some doubt; see the notes after the results.", "values": {"plasma_frequency_eV": 2.63, "rms_fermi_velocity_1e5_m_per_s": 2.47, "resistivity_times_mean_free_path_1e-16_ohm_m2": 18.8, "lowest_plasma_frequency_eV": 2.57, "highest_plasma_frequency_eV": 2.77, "resistivity_times_mean_free_path_along_best_axis_1e-16_ohm_m2": 17.2, "resistivity_times_mean_free_path_along_worst_axis_1e-16_ohm_m2": 19.8, "spin_polarisation_of_current_percent": -5}, "structure": {"cell": {"a": 5.569, "c": 9.137}, "sites": [["Th", "4f", "1/3", "2/3", 0.0636], ["Mn", "2a", 0, 0, 0], ["Mn", "6h", 0.8334, 0.6668, 0.25]], "relaxed_in": "r²SCAN", "starting_structure": "a calculated one from the Materials Project"}, "ground_state": {"method": "r²SCAN", "program": "dft", "energy_above_hull_meV_per_atom": 8, "magnetic_order": "ferrimagnetic"}, "notes_on_the_results": {"notes": ["The plasma frequency is 2.57 eV in the ab plane and 2.77 along c, with a root mean square of 2.63.", "The resistivity times λ is 19.8 × 10⁻¹⁶ Ω m² in the ab plane and 17.2 along c, with a harmonic mean of 18.8.", "The mean plasma frequency is 1.82 eV for the majority spin and 1.91 eV for the minority spin, which add in squares. In these sums the two spins have 0.45 and 0.44 states per eV and atom, with root-mean-square velocities of 2.39 and 2.54 × 10⁵ m/s. With one relaxation time, the current's spin polarisation is 5%, in favour of the minority spin.", "The remaining notes are on the crystal's structure and ground state.", "In its magnetic order, a distortion strains the crystal by up to 0.6% and shifts atoms by up to 0.05 Å, which is averaged out in the structure that is given."]}, "run_times": {"this_property": ["r²SCAN single point with band energies, 8 runs (12 atoms, 360 k-points, spin-polarised): from 30 s (bands at 72 k-points) to 2.6 min (bands at 406 k-points) on 16 vCPUs, summing to 12 min.", "BoltzTraP2, band interpolation and Boltzmann transport, 4 runs (12 atoms, 16 bands): from 4 s (72 irreducible k-points) to 8 s (1,027 irreducible k-points) on 4 vCPUs (AMD EPYC), summing to 22 s.", "Together these used 3.1 vCPU-hours."]}}